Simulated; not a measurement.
{"guest": "Zn", "face": "Mo(100)", "about": "Zn in place of Mo, from the face inwards. That bears on whether it gathers at the face of a growing film of Mo, or is buried in it.", "method": "Plane-wave PAW DFT in VASP 6.6.1, with its usual datasets at 450 eV. rev-vdW-DF2 made the structures, from the proposals of the learned potential PET-MAD. RPBE, BEEF-vdW and r²SCAN+rVV10 are single points on those, with all lengths scaled to each one's own lattice. The face is an ideal one, in a small cell with no other defect, and energies are electronic unless they say otherwise. The slab is Mo56, 9.3 Å thick with its lowest 16 atoms held, in a cell of 0.79 nm² by 22.9 Å. Its k-mesh is 3×3 for structures and 4×4 shifted for energies, which are extrapolated from a Gaussian smearing of 0.2 eV, and have a dipole correction. The slab's runs have no spin, and each state was tested for a magnet from one start in rev-vdW-DF2. Against rev-vdW-DF2's, lengths are +0.9% in RPBE, +0.6% in BEEF-vdW, +0.0% in r²SCAN+rVV10. The guest is counted from solid Zn, and the atom that it replaces from solid Mo.", "search": "One Mo atom was replaced in each of 4 of its planes. At each site, PET-MAD relaxed 32 starts up to 1.5 Å off the site, and DFT the lowest one or two that stayed within 2.4 Å of it and left the other atoms on theirs. Any structure in which whole planes of the film had slid was set aside, even if lower, since these values are for the unfaulted film. The guest may be lower between the atoms, on top of the face, or where a neighbour has filled the site, none of which is sought here, and nor is any barrier.", "known_errors": ["Our check against measurements, mostly quoted ones, had only lone atoms in pure metals, with no halogen and only two on a lattice site. It added the interstitials' zero-point energies. For the deepest H's energy against the enthalpy of solution in the bulk, in 14 cases (H), rev-vdW-DF2 was off by a mean 0.11 eV (24% of their mean size), and by 21% in the changes between them, which met our mark. The first figure is 42% in RPBE, 52% in BEEF-vdW and 23% in r²SCAN+rVV10. For the face's state against the deepest, beside the enthalpy of segregation, in 15 cases (C, S, Si and H), rev-vdW-DF2 was off by a mean 0.29 eV (23% of their mean size), and by 56% in the changes between them, which missed our mark. The first figure is 25% in RPBE, 25% in BEEF-vdW and 30% in r²SCAN+rVV10. Those on a lattice site were off by 0.70 eV (50%) and 0.75 eV (79%), against measurements that we had marked beforehand as weak.", "In random samples, the differences between a case's states and tops moved by a mean 0.01 eV (1% of their mean size) and at most 0.10 eV, in 174 cases, with two more k-points each way in rev-vdW-DF2. Lone atoms' formation energies then moved by a mean 0.01 eV (1% of their mean size) and at most 0.14 eV, in 171 cases. The Bader charges' grid wasn't tested.", "Our DFT code, a second code with its own datasets, differed on the energies between states and tops by a mean 0.02 eV (1% of their mean size) and at most 0.14 eV, in 122 cases, and in r²SCAN+rVV10 by a mean 0.02 eV (1% of their mean size) and at most 0.15 eV, in 122 cases. It didn't repeat the formation energies.", "On lattice sites, a larger slab moved those differences in rev-vdW-DF2 by a mean 0.11 eV (13% of their mean size) and at most 0.53 eV, in 18 cases, and the formation energies by a mean 0.09 eV (5% of their mean size) and at most 0.59 eV, in 20 cases.", "Between the atoms, a larger slab moved those differences in rev-vdW-DF2 by a mean 0.08 eV (4% of their mean size) and at most 0.37 eV, in 9 cases, and the formation energies by a mean 0.05 eV (4% of their mean size) and at most 0.20 eV, in 9 cases.", "With three times the starts, on the same potential, 1 of 119 states and 1 of 15 tops were new or over 0.05 eV lower."], "sites": [{"site_under_the_outermost_atoms_Å": 0.0, "the_guest_lies": "in the site", "formation_energy_eV": {"rev-vdW-DF2": -1.17, "RPBE": -1.09, "BEEF-vdW": -1.15, "r²SCAN+rVV10": -1.07, "range": "0.10 eV, 9% of their mean size", "signs": "agree"}, "energy_over_that_at_4.6_Å_eV": {"rev-vdW-DF2": -2.04, "RPBE": -1.98, "BEEF-vdW": -2.03, "r²SCAN+rVV10": -1.95, "range": "0.09 eV, 5% of their mean size", "signs": "agree"}, "in_rev-vdW-DF2": {"move_off_the_site_Å": 0.25, "height_over_the_clean_face's_outermost_atoms_Å": 0.13, "nearest_neighbours_Å": {"Mo": [2.74, 2.74, 2.74, 2.74, 3.13, 3.13, 3.13, 3.13, 3.13]}, "bader_charge_e": -0.16, "largest_move_of_a_film_atom_Å": 0.25, "it_and_its_neighbours_Å": "Zn 0.00 0.00 0.13; Mo -2.25 0.00 -1.44; Mo 0.00 -2.25 -1.44; Mo 0.00 2.25 -1.44; Mo 2.25 0.00 -1.44; Mo -2.21 -2.21 -0.06; Mo 2.21 -2.21 -0.06; Mo 2.21 2.21 -0.06; Mo -2.21 2.21 -0.06; Mo 0.00 0.00 -3.00"}}, {"site_under_the_outermost_atoms_Å": 1.4, "the_guest_lies": "in the site", "formation_energy_eV": {"rev-vdW-DF2": 0.93, "RPBE": 0.94, "BEEF-vdW": 0.9, "r²SCAN+rVV10": 0.99, "range": "0.09 eV, 10% of their mean size", "signs": "agree"}, "energy_over_that_at_4.6_Å_eV": {"rev-vdW-DF2": 0.05, "RPBE": 0.05, "BEEF-vdW": 0.02, "r²SCAN+rVV10": 0.11, "range": "0.09 eV, of values near zero", "signs": "too near zero to tell"}, "in_rev-vdW-DF2": {"move_off_the_site_Å": 0.2, "height_over_the_clean_face's_outermost_atoms_Å": -1.24, "nearest_neighbours_Å": {"Mo": [2.86, 2.86, 2.86, 2.86, 2.87, 2.87, 2.87, 2.87, 3.1, 3.1, 3.1, 3.1, 3.32]}, "bader_charge_e": -0.17, "largest_move_of_a_film_atom_Å": 0.55, "it_and_its_neighbours_Å": "Zn 0.00 0.00 -1.24; Mo 0.00 -2.22 -3.04; Mo 2.22 0.00 -3.04; Mo -2.22 0.00 -3.04; Mo 0.00 2.22 -3.04; Mo -0.01 2.56 0.06; Mo -2.56 0.01 0.06; Mo 2.56 0.01 0.06; Mo -0.01 -2.56 0.06; Mo -2.19 2.19 -1.43; Mo 2.19 2.19 -1.43; Mo -2.19 -2.19 -1.43; Mo 2.19 -2.19 -1.43; Mo 0.00 0.00 -4.55"}}, {"site_under_the_outermost_atoms_Å": 3.0, "the_guest_lies": "in the site", "formation_energy_eV": {"rev-vdW-DF2": 0.45, "RPBE": 0.46, "BEEF-vdW": 0.45, "r²SCAN+rVV10": 0.46, "range": "0.01 eV, 2% of their mean size", "signs": "agree"}, "energy_over_that_at_4.6_Å_eV": {"rev-vdW-DF2": -0.42, "RPBE": -0.42, "BEEF-vdW": -0.43, "r²SCAN+rVV10": -0.42, "range": "0.01 eV, 2% of their mean size", "signs": "agree"}, "in_rev-vdW-DF2": {"move_off_the_site_Å": 0.04, "height_over_the_clean_face's_outermost_atoms_Å": -3.07, "nearest_neighbours_Å": {"Mo": [2.72, 2.73, 2.73, 2.74, 2.76, 2.78, 2.78, 2.78, 2.96, 3.07, 3.11, 3.11, 3.14, 3.14]}, "bader_charge_e": -0.09, "largest_move_of_a_film_atom_Å": 0.16, "it_and_its_neighbours_Å": "Zn 0.00 0.00 -3.07; Mo 2.24 0.00 -4.61; Mo -0.02 -2.25 -4.61; Mo -0.02 2.25 -4.61; Mo -2.27 0.00 -4.61; Mo -2.23 0.00 -1.44; Mo 2.23 0.00 -1.41; Mo -0.01 -2.25 -1.43; Mo -0.01 2.25 -1.43; Mo 0.08 0.00 -0.10; Mo -0.01 0.00 -6.14; Mo 2.19 -2.21 -3.05; Mo 2.19 2.21 -3.05; Mo -2.23 -2.22 -3.04; Mo -2.23 2.22 -3.04"}}, {"site_under_the_outermost_atoms_Å": 4.6, "the_guest_lies": "in the site", "formation_energy_eV": {"rev-vdW-DF2": 0.87, "RPBE": 0.89, "BEEF-vdW": 0.88, "r²SCAN+rVV10": 0.88, "range": "0.02 eV, 2% of their mean size", "signs": "agree"}, "in_rev-vdW-DF2": {"move_off_the_site_Å": 0.01, "height_over_the_clean_face's_outermost_atoms_Å": -4.6, "nearest_neighbours_Å": {"Mo": [2.75, 2.75, 2.76, 2.76, 2.76, 2.76, 2.76, 2.76, 3.09, 3.11, 3.11, 3.13, 3.13, 3.13]}, "bader_charge_e": -0.16, "largest_move_of_a_film_atom_Å": 0.07, "it_and_its_neighbours_Å": "Zn 0.00 0.00 -4.60; Mo -2.24 0.00 -3.01; Mo 2.24 0.00 -6.20; Mo 2.26 0.00 -3.02; Mo -0.01 2.25 -6.20; Mo -0.01 -2.25 -6.20; Mo -0.01 -2.26 -3.02; Mo -0.01 2.26 -3.02; Mo -2.25 0.00 -6.20; Mo 0.02 0.00 -1.51; Mo 2.19 2.20 -4.61; Mo 2.19 -2.20 -4.61; Mo -2.21 2.21 -4.60; Mo -2.21 -2.21 -4.60; Mo -0.01 0.00 -7.73"}}], "run_times": ["a search with the learned potential PET-MAD, 5 runs (56 atoms): 55 to 91 s each on 16 vCPUs (AMD EPYC).", "rev-vdW-DF2 single point on a slab in our DFT code, 5 runs (56 atoms): 52 to 425 s each on 16 vCPUs (AMD EPYC, Intel Xeon).", "r²SCAN+rVV10 single point on a slab in our DFT code, 5 runs (56 atoms): 148 to 715 s each on 16 vCPUs (AMD EPYC, Intel Xeon)."]}